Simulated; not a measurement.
{"formula": "BaSr2Ga2Al3", "space_group": "P6_3/mmc", "property": "Bader charges", "method": {"name": "r²SCAN, with Bader's analysis of the density", "program": "our DFT code", "known_error": "In our tests on over 100 crystals, our DFT code's and VASP's mean charges of an element differed by 0.01 e in the median, and by about 0.3 e at most, in perchlorates, where our DFT code's match a calculation with all the electrons."}, "notes": ["A Bader charge is not an oxidation state: in a salt it's usually smaller, and in an alloy it also counts how the atoms share the space.", "Our own script averages the atoms' charges, and gives any maximum of the density on a bond between two like atoms of a non-metal or metalloid to those atoms.", "Electrons between the atoms, as in an electride, count as an atom's unless the density has a maximum there."], "values": {"mean_charges_e": {"Ba": 1.16, "Sr": 1.26, "Ga": -1.72, "Al": -0.07}, "mean_basin_volumes_Å3": {"Ba": 30.3, "Sr": 20.5, "Ga": 35.5, "Al": 22.4}}, "structure": {"cell": {"a": 5.795, "c": 14.4}, "sites": [["Ba", "2a", 0, 0, 0], ["Sr", "4f", "1/3", "2/3", 0.1231], ["Ga", "4f", "1/3", "2/3", 0.6074], ["Al", "6h", 0.8381, 0.6762, 0.25]], "relaxed_in": "r²SCAN", "starting_structure": "a calculated one, made by putting other elements into a structure from the Materials Project or the Crystallography Open Database and relaxing it with the learned potential PET-OMat"}, "ground_state": {"method": "r²SCAN", "program": "our DFT code", "energy_above_hull_meV_per_atom": 0, "magnetic_order": "none"}, "run_times": {"this_property": ["Our DFT code, r²SCAN single point with Bader charges (16 atoms, 324 k-points): 15 s on 16 vCPUs (AMD EPYC)."]}}